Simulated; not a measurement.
{"formula": "CaLa5Te8", "space_group": "I-4", "property": "plasma frequency and Fermi velocity", "method": {"name": "r²SCAN+rVV10", "program": "The DFT code and BoltzTraP2 26.3.1", "known_error": "In our tests on 28 metals, its plasma frequencies missed the measured ones by 13% in the median and were mostly too high, most of all in the magnets Fe and FeSn, at 1.7 and 2.6 times the measured."}, "notes": ["BoltzTraP2 interpolated the bands from 75 irreducible k-points. The sums over the Fermi surface are at 300 K, without spin–orbit coupling. The plasma frequency is Drude's, unscreened. All electrons are taken to have one mean free path λ, which isn't calculated. Correlations that make electrons heavier are left out."], "structure": {"cell": {"a": 9.626, "c": 9.701}, "sites": [["Ca", "2a", 0, 0, 0], ["La", "2c", 0, 0.5, 0.25], ["La", "8g", 0.1246, 0.2503, 0.6286], ["Te", "8g", 0.0726, 0.3213, 0.9536], ["Te", "8g", 0.0765, 0.1758, 0.3045]], "relaxed_in": "r²SCAN+rVV10", "starting_structure": "a calculated one from the Alexandria database"}, "values": {"plasma_frequency_eV": 1.44, "rms_fermi_velocity_1e5_m_per_s": 2.07, "resistivity_times_mean_free_path_1e-16_ohm_m2": 50.6, "lowest_plasma_frequency_eV": 1.4, "highest_plasma_frequency_eV": 1.52, "resistivity_times_mean_free_path_along_best_axis_1e-16_ohm_m2": 46.7, "resistivity_times_mean_free_path_along_worst_axis_1e-16_ohm_m2": 52.8}, "ground_state": {"method": "r²SCAN+rVV10", "program": "dft", "energy_above_hull_meV_per_atom": 11, "magnetic_order": "none"}, "notes_on_the_results": {"notes": ["The plasma frequency is 1.40 eV in the ab plane and 1.52 along c, with a root mean square of 1.44. On their own k-mesh, these sums have 0.60 states per eV and atom at the Fermi level.", "The resistivity times λ is 52.8 × 10⁻¹⁶ Ω m² in the ab plane and 46.7 along c, with a harmonic mean of 50.6.", "The remaining notes are on the crystal's structure and ground state.", "The ground state's Fermi level lies about 0.4 eV above a gap of about 1.5 eV, with 1 electron between them for every 14 atoms."]}, "run_times": {"this_property": ["r²SCAN+rVV10 single point with band energies, 3 runs (14 atoms, 96 k-points): from 20 s (bands at 32 k-points) to 78 s (bands at 320 k-points) on 16 vCPUs (AMD EPYC), summing to 2.2 min.", "BoltzTraP2, band interpolation and Boltzmann transport, 2 runs (14 atoms, 5 bands): 3 s (32 irreducible k-points) and 3 s (75 irreducible k-points) on 4 vCPUs (AMD EPYC).", "Together these used 36 vCPU-minutes."]}}